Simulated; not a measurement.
{"step": "NiCp2* → Ni(Cp)* + (Cp)*", "covered_by": "I*, 6 in the cell, or 3.9 a nm²", "abbreviations": {"Cp": "cyclopentadienyl, C5H5"}, "face": "NiSi(111)", "about": "Part of a network of reactions for the thermal atomic layer deposition of NiSi on itself. The slab was cut from the crystal at rev-vdW-DF2's lattice (a = 5.156, b = 3.364, c = 5.600 Å), and is 8.2 Å thick, with its lowest 57% of atoms held and Ni and Si outermost. In rev-vdW-DF2 it had the lowest surface energy, by only 1 to 3%, of 39 endings of 9 low-index faces that aren't polar, each in its smallest cell, at chemical potentials midway between those of the film's equilibria with its two neighbouring solids. In rev-vdW-DF2's tests of this slab with Cl, CO and an adatom, a finer k-mesh than the energies' moved an energy of adsorption by up to 0.01 eV (0.8%), a wider cell (where the site was the same) by 0.009 eV (0.7%), and more held layers by 0.03 eV (2.3%), where the percentages are of those energies' mean size.", "method": "Plane-wave PAW DFT in our DFT code. rev-vdW-DF2 made the structures and vibrations, from starts that learned potentials proposed, and r²SCAN+rVV10, optB88-vdW and RPBE are single points on those structures. optB88-vdW is close kin to rev-vdW-DF2, so their agreement shows little. RPBE has no dispersion, so it binds large fragments too weakly, to the slab and to each other. A star marks what is adsorbed. Energies are electronic, with no zero-point energy unless they say so. PET-MAD ran with D3 dispersion. The slab is Ni56Si64, with its lowest 68 atoms held, in a cell of 1.54 nm² by 27.5 Å, with a dipole correction. Its k-mesh is 2×2 shifted for structures and 3×3 shifted for energies, which are extrapolated from a Gaussian smearing of 0.2 eV. Each energy had a search for lower electronic states. rev-vdW-DF2's also tested for a magnet, and the other methods have spin only where it found one. In a bond or a structure the slab's atoms are marked (s) and the layer's (l), and z is from the slab's highest atom under the layer alone. Atoms count as bonded within 1.22 times the sum of their covalent radii plus 0.1 Å, and hollows of different stacking aren't told apart. Wavenumbers are with the slab held still, so by the reduced mass the stretch of a bond to one of its atoms is too low, by up to about half where that atom is much the lighter. The layer is held still too, so the stretch of a heavy atom's bond to one of its light atoms can be several times too low. The layer's copies are spectators, and whatever the equation names is added to them. Every structure has that same count, which stay whole on the slab but are arranged anew, and its energy is taken against the layer alone, as its own search arranged it, which needn't be the lowest way. What is added can squeeze the spectators into the rest of a small cell, which can cost more than on a wide face at this coverage. Only a metal atom that is added, bare or in a complex, may bond to spectators, and not if one of its ligands is their like. Any other bond to one counts as another species, and so as another step. Whether such a layer would form, or last at a process's temperature, isn't tested here. Each reactant and product is at its lowest found, in a cell of its own with the whole layer. But NiCp2* was sought by landing the free molecule, so a lower form may lie behind a barrier. A path may pass through such a form, and the values still count from the given one.", "the_layer_alone_in_rev-vdW-DF2": {"copies_by_their_bonds": {"I to 1 Si": 4, "I to 1 Ni and 1 Si": 2}}, "search": "The learned potential PET-MAD began 32 scans, tried tops in 32 further arrangements of the spectators, and refined the lowest. DFT tried 2 of its lowest paths, and a lower one may exist. Moves between sites, of the spectators too, are taken to be faster than the step.", "known_errors": ["Against 15 barriers of small molecules on Ru, Rh, Ir and NiAl, derived from measurements (three are those of functionals that match molecular beams, one of them RPBE), the mean absolute error was 0.41 eV (46% of the mean size) in rev-vdW-DF2, 0.50 (55%) in r²SCAN+rVV10, 0.35 (39%) in optB88-vdW and 0.16 (18%) in RPBE. On average rev-vdW-DF2 put the 7 from the gas 0.56 eV (77%) too low, the 5 splittings on the surface 0.29 eV (31%) too low and the 3 recombinations 0.28 eV (22%) too high. In rev-vdW-DF2, 29 differences between them of over 0.2 eV (0.87 on average) were 58% off, and 86% had the right sign. So rev-vdW-DF2 missed our pass mark (0.2 eV and 25%, with differences under 50% off and 85% right in sign). RPBE met it. Trends between faces are barely tested. No measured case had a halogen, a precursor or a large ligand, or was on Mo or a silicide.", "In all 26 whole reactions that were checked against tabulated enthalpies (of metal halides, carbonyls and RuO₄), all four methods put the way from the gaseous precursor to the film too far uphill, by a mean 1.6 to 1.9 eV a molecule (47% to 57% of the mean size). Their spread doesn't show this error, and how it's shared among the steps is unknown.", "That check is of clean faces. Among spectators only two values were checked, water's binding among O on Ru and CO's barrier to burning among O on Rh (with 0.44 of a layer, against the measured 0.5), and the mean absolute error was 0.18 eV (20% of the mean size) in rev-vdW-DF2, 0.33 (37%) in r²SCAN+rVV10, 0.18 (21%) in optB88-vdW and 0.27 (30%) in RPBE. These are too few for a pass.", "A lower arrangement may exist. A fragment that is no step's reactant has seldom had such a start.", "Of 161 random states and tops on covered faces, a search twice as long from another seed found one lower by over 0.1 eV for 29 (18%), by 1.12 eV at most, and only a higher one for 25. It found one for 1 of the 2 that had none.", "In 14 random cases with no spin in the narrower cells, VASP's r²SCAN+rVV10 gave the saddles' heights over their two ends within 0.008 eV of this program's on average (1.0% of their mean size), and 0.04 eV at worst."], "outcome": "The top is a saddle that was converged on DFT's forces, with a negative curvature along its mode. DFT relaxations from its two sides gave the structures before and after it. Those could stop at 0.05 eV/Å, so either may be a shelf and no true minimum. It's the highest point of a path of several stages, not all of which DFT followed.", "top_above_the_reactants_eV": {"covered": {"rev-vdW-DF2": 1.21, "r²SCAN+rVV10": 1.27, "optB88-vdW": 1.17, "RPBE": 1.82, "range": "0.65 eV, 48% of their mean size (0.10 eV without RPBE)"}, "clean": {"rev-vdW-DF2": 1.35, "r²SCAN+rVV10": 1.48, "optB88-vdW": 1.35, "RPBE": 1.57}}, "top_above_the_free_molecule_eV": {"covered": {"rev-vdW-DF2": -0.25, "r²SCAN+rVV10": 0.08, "optB88-vdW": -0.32, "RPBE": 2.14, "range": "2.46 eV, 353% of their mean size (0.40 eV without RPBE)", "signs": "differ"}, "clean": {"rev-vdW-DF2": -0.56, "r²SCAN+rVV10": -0.29, "optB88-vdW": -0.56, "RPBE": 0.9}}, "rise_of_the_top_from_the_clean_face_eV": {"rev-vdW-DF2": 0.3, "r²SCAN+rVV10": 0.36, "optB88-vdW": 0.24, "RPBE": 1.24, "range": "1.00 eV, 187% of their mean size (0.12 eV without RPBE)", "signs": "agree"}, "rates": {"about": "By transition-state theory, at kT/h over the highest in free energy of the top and the two sides, with no tunnelling, diffusion or count of equivalent paths. Where two fragments meet, a constant is per site, and is to be multiplied by both coverages. The adsorbate's atoms vibrate harmonically on a rigid slab, with imaginary modes and those under 50 cm⁻¹ raised to that, which understates the entropy of what is loosely bound. They leave out the layer's own vibrations and the entropy of its arrangements. The products apart have no energy here, so no rise to them is counted.", "°C": [200, 300, 400], "forward": {"rev-vdW-DF2_zero_point_change_to_the_top_eV": -0.05, "rev-vdW-DF2_prefactor_over_the_top_at_300_°C_per_s": "4.1e+12", "log10_rate_constant_per_s": {"rev-vdW-DF2": [0.2, 2.4, 4.0], "r²SCAN+rVV10": [-0.5, 1.9, 3.5], "optB88-vdW": [0.6, 2.8, 4.3], "RPBE": [-6.3, -3.0, -0.6], "range": [6.9, 5.8, 4.9], "range_without_RPBE": [1.1, 0.9, 0.8]}}, "from_the_gas": {"about": "Of an ideal gas that is trapped at every collision, and then either leaves or takes this step, on 15 sites a nm². It assumes a free way to where the path begins, which may be a ready hole in the layer, so the real chance may be orders of magnitude lower.", "collisions_per_site_and_s_at_10_Pa": [5900.0, 5300.0, 4900.0], "log10_chance_per_collision_if_the_way_in_is_free": {"rev-vdW-DF2": [-3.9, -4.3, -4.5], "r²SCAN+rVV10": [-7.4, -7.2, -7.0], "optB88-vdW": [-3.2, -3.6, -4.0], "RPBE": [-29.5, -25.3, -22.4], "range": [26.3, 21.7, 18.4], "range_without_RPBE": [4.2, 3.6, 3.0]}}}, "in_rev-vdW-DF2": {"apart": {"NiCp2*": "C to 1 Si (×2)"}, "along_the_path": {"before": {"eV_against_the_top_on_the_structures_mesh": -0.42, "parting_Ni1–C14_Å": 1.97, "bonded": "C to 1 Si (×2); Ni to a spectator's I"}, "top": {"eV_against_the_top_on_the_structures_mesh": 0.0, "parting_Ni1–C14_Å": 2.52, "bonded": "Ni to 1 Ni; C to 1 Si (×2); Ni to a spectator's I"}, "after": {"eV_against_the_top_on_the_structures_mesh": -1.48, "parting_Ni1–C14_Å": 3.87, "bonded": "Ni to 1 Ni and 1 Si; C to 1 Si (×3); Ni to a spectator's I"}}, "at_the_top": {"bonds_to_the_slab_Å": {"Ni1–Ni(s)": [2.76], "C16–Si(s)": [2.0], "C18–Si(s)": [1.98]}, "own_bonds_Å": {"Ni1–C2": 2.22, "Ni1–C4": 2.16, "C2–C4": 1.42, "Ni1–C6": 2.06, "C4–C6": 1.44, "Ni1–C8": 2.1, "C6–C8": 1.43, "Ni1–C10": 2.18, "C2–C10": 1.43, "C8–C10": 1.43, "C12–C14": 1.42, "C14–C16": 1.48, "C16–C18": 1.54, "C12–C20": 1.37, "C18–C20": 1.48}, "bader_charge_e": -0.74, "bader_charges_e": {"Ni1": 0.44, "C2": -0.08, "C4": -0.11, "C6": -0.12, "C8": -0.09, "C10": -0.09, "C12": -0.03, "C14": -0.11, "C16": -0.52, "C18": -0.54, "C20": -0.04}, "work_function_eV": {"the_layer_alone": 4.93, "with_it": 4.32}, "wavenumbers_cm-1": "180i 66 82 94 100 106 111 151 195 206 230 256 304 345 353 531 557 572 603 617 755 764 773 784 792 799 801 808 865 878 883 904 953 967 988 1003 1005 1038 1040 1042 1054 1091 1109 1134 1208 1245 1267 1310 1314 1358 1400 1412 1458 2935 2971 3018 3087 3108 3121 3128 3134 3144 3152", "to_the_nearest_spectators_Å": ["Ni1–I(l) 2.53", "H19–I(l) 2.70", "H5–I(l) 3.51"], "structure_Å": "Ni1 0.00 0.00 2.39; C2 -1.47 0.83 3.83; H3 -1.68 1.88 3.98; C4 -2.10 -0.01 2.88; H5 -2.95 0.26 2.25; C6 -1.48 -1.31 2.95; H7 -1.78 -2.19 2.38; C8 -0.49 -1.27 3.99; H9 0.13 -2.09 4.33; C10 -0.48 0.06 4.51; H11 0.19 0.43 5.28; C12 3.11 -1.93 2.70; H13 3.77 -1.16 3.10; C14 1.87 -1.66 2.05; H15 1.71 -0.72 1.54; C16 1.23 -2.92 1.60; H17 0.34 -3.22 2.19; C18 2.35 -3.96 1.80; H19 2.03 -4.91 2.27; C20 3.41 -3.26 2.54; H21 4.35 -3.73 2.82; Ni(s) 0.39 -0.33 -0.33; Si(s) 0.39 -2.63 -0.19; Si(s) 2.89 -4.51 -0.02; I(l) 1.75 1.83 2.45; I(l) 1.55 -7.56 2.09; I(l) -6.27 1.40 2.05"}}, "notes": ["On the clean face, the saddle's mode hardly changes the reacting Ni–C distance, so it's mainly another motion, such as a turn, a slide or an approach to the slab.", "In RPBE the reactant lies above the free molecule at this structure, so barriers and rates from that state mean little there."], "doubts": ["The barrier to getting through the layer from the gas has no estimate here, and may be what limits this step."], "run_times": ["a search for a fragment's layers with the learned potential PET-MAD (136 atoms): 3,030 s on 16 vCPUs (AMD EPYC).", "anneals by molecular dynamics, and relaxations with a learned potential, and not DFT (126 atoms): 107 s on one shared H100.", "relaxations with a learned potential, and not DFT (126 atoms): 1 s on one shared H100.", "rev-vdW-DF2 relaxation of a slab in our DFT code, 5 runs (126 atoms): 106 to 313 s each on 16 vCPUs (AMD EPYC, Intel Xeon).", "rev-vdW-DF2 single point on a slab in our DFT code, with a search for lower electronic states, 3 runs (126 atoms): 160 to 1,051 s each on 16 vCPUs (AMD EPYC, Intel Xeon).", "a search for a fragment's poses with the learned potential PET-MAD (141 atoms): 1,757 s on 16 vCPUs (AMD EPYC).", "a search for a step's saddles with the learned potential PET-MAD, 2 runs (141 to 147 atoms): 3,829 to 4,136 s each on 16 vCPUs (AMD EPYC).", "a search for a fragment's poses among spectators with the learned potential PET-MAD (147 atoms): 849 s on 16 vCPUs (Intel Xeon).", "rev-vdW-DF2 search for a saddle and its ends in our DFT code, with the learned potential PET-MAD choosing the steps (147 atoms): 13,646 s on 16 vCPUs (Intel Xeon).", "r²SCAN+rVV10 single point on a slab in our DFT code, with a search for lower electronic states, 2 runs (126 to 147 atoms): 457 to 626 s each on 16 vCPUs (Intel Xeon).", "optB88-vdW single point on a slab in our DFT code, with a search for lower electronic states, 2 runs (126 to 147 atoms): 107 to 140 s each on 16 vCPUs (AMD EPYC, Intel Xeon).", "RPBE single point on a slab in our DFT code, with a search for lower electronic states, 2 runs (126 to 147 atoms): 102 to 121 s each on 16 vCPUs (Intel Xeon).", "rev-vdW-DF2 single point on a slab in our DFT code, with a search for lower electronic states (147 atoms): 423 s on 32 vCPUs (AMD EPYC).", "rev-vdW-DF2 force constants of an adsorbate by finite differences in our DFT code, 4 runs (147 atoms): 1,553 to 7,309 s each on 16 vCPUs (AMD EPYC, Intel Xeon)."]}